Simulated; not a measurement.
{"material": "amorphous SiO₂/largely crystalline HfO₂ with an oxide layer of 75% Sn and 25% W", "family": "dipole layers between amorphous silica and largely crystalline hafnia", "design": {"dopant": "Sn", "codopant": "W", "share": 25}, "added_cations_1e14_per_cm2": {"Sn": 5.44, "W": 1.81}, "method": "Learned potentials made this structure. NEP89 quenched the two films, and PET-MAD relaxed them, and then, with every mass set to 25 u, melted the middle of the stack at 5000 K, held it at 3200 K for 4.5 ps, cooled it to 1400 K in 9 ps and then to 100 K, and relaxed it. r²SCAN at 500 eV (PAW, Γ point, dipole correction) then relaxed it for up to 12 steps, towards 0.12 eV/Å. Atoms tagged 0 stayed where the potentials put them, and those tagged 2 moved as one body. The undoped stacks' and crystalline oxides' values were calculated beforehand in the DFT code, with the same PAW files. A threshold shift is the vacuum step of a blank, which is the same stack with a layer of HfO₂, less this stack's.", "check_against_measurements": "This method missed its check: for six elements, differences between mean shifts were 0.32 V off, where 0.25 was allowed and predicting no change gives 0.44. That supports a large change's direction, and not its size. The other quantities are unchecked. No measured shift was compared for Sn. No measured shift was compared for W.", "limits": "There is no silicon channel, gate metal or fixed charge, and the layer was put at the interface by hand. The potentials have no explicit long-range electrostatics. PET-MAD's energies favour large dipoles more than r²SCAN's do, so it probably exaggerates differences between layers. The slab's free faces can set its gap. The melt's height is fixed by an assumed volume for each oxide, which the added thickness mostly repeats.", "note": "This is one small glass. Its step scatters from glass to glass by 0.6 to 1.2 V, depending on the layer, so only the mean of many is a prediction. A state's shares are as the DFT code divides it among the atoms, and another division would give other shares.", "zero_of_the_shifts": "The blank only adds HfO₂ to HfO₂, which should shift nothing, yet its vacuum step lies 0.26 ± 0.05 V from that of the stack with no layer, for an unknown cause. So the zero of these shifts is unsure by about that much, and those from the blank were mostly more negative than the measured ones. This layer's mean shift is negative from the blank and positive from the stack with no layer, so the calculation doesn't show which way it moves a threshold.", "threshold_shift_of_all_cells_V": {"mean": -0.111, "standard_error": 0.076, "cells": 116, "mean_from_the_stack_with_no_layer": 0.153}, "r2SCAN": {"vacuum_step_hafnia_less_silica_eV": -1.907, "slab_gap_eV": 2.404, "highest_filled_state_shares": {"O": 0.93, "Si": 0.07, "Hf": 0.0, "Sn": 0.0, "W": 0.0}, "lowest_empty_state_shares": {"O": 0.41, "Si": 0.01, "Hf": 0.04, "Sn": 0.05, "W": 0.49}, "threshold_shift_V": 1.139, "largest_force_left_eV_per_angstrom": 0.074, "dopants": {"Sn": {"effective_coordination_number": 5.23, "oxygen_bond_angstrom": 2.055, "share_of_its_oxygens_on_Si": 0.25, "share_of_its_oxygens_on_Hf": 0.61}, "W": {"effective_coordination_number": 4.61, "oxygen_bond_angstrom": 1.843, "share_of_its_oxygens_on_Si": 0.11, "share_of_its_oxygens_on_Hf": 0.44}}, "Si_O_Si_bridges": 42, "oxygens_on_one_Si": 11, "O_O_bonds": 0}, "structure_from_the_learned_potentials": {"cell_angstrom": [10.5, 10.5, 30.0], "elements": "O Si Si O O Si Si O O Si O O O O O O Si Si O O O O O Si O O O O O Si O O Si Si Si O O O O O Si O Si O O Si O Si O O O O O O Si Si Si O Si O Si O O O O O Si Si Si O O O O O Hf O O O O O Hf O Hf O Hf O O O O Hf O O O O O Hf O Hf Hf O Hf O O Hf Hf O O O O Hf O O Hf O O Hf Hf O Hf Hf O Hf Hf O O O Hf O O O O Hf O Hf O O Hf Hf O O O O O O O O Sn O O Sn O Sn Sn O W O W O O O O O O O Sn O O Sn O O", "tags": "10001001011011011111001100001111101001110010110010011001110010110010011122221221212122121122222112222121121211221221121211111121211221122211111111111111111111111111111111", "positions_angstrom": [[1.049, 9.317, 15.297], [0.858, 0.258, 6.698], [0.683, 7.931, 6.35], [0.767, 7.976, 7.98], [6.753, 3.402, 13.002], [5.648, 7.048, 6.605], [1.409, 3.101, 6.763], [4.848, 5.11, 11.268], [6.904, 7.275, 5.552], [4.911, 0.315, 13.217], [9.082, 10.209, 15.065], [8.52, 2.298, 8.226], [6.061, 1.611, 17.141], [5.948, 0.238, 14.489], [2.857, 6.079, 8.07], [5.65, 10.299, 11.88], [3.249, 4.639, 11.291], [5.714, 9.553, 15.619], [9.228, 7.615, 11.188], [2.136, 8.347, 9.815], [10.346, 3.455, 6.505], [1.143, 9.414, 5.816], [4.344, 1.778, 12.963], [9.537, 9.155, 11.517], [4.306, 6.373, 5.949], [8.108, 4.556, 7.004], [7.948, 8.412, 7.637], [8.141, 2.042, 5.752], [8.224, 10.096, 11.523], [7.727, 2.642, 9.65], [8.341, 5.321, 11.965], [2.357, 5.807, 10.61], [5.137, 6.732, 11.16], [8.178, 8.204, 6.016], [6.817, 10.454, 10.807], [1.36, 10.481, 8.221], [1.685, 6.778, 5.822], [4.148, 1.776, 8.306], [6.476, 9.388, 9.64], [3.21, 7.162, 14.732], [8.206, 0.493, 6.306], [6.148, 6.028, 7.753], [8.226, 3.775, 12.418], [6.993, 0.261, 7.401], [3.063, 4.287, 12.841], [4.129, 8.143, 13.792], [1.627, 2.932, 8.35], [8.802, 3.104, 6.829], [10.388, 9.655, 10.211], [5.395, 8.51, 7.334], [6.852, 3.969, 9.255], [4.438, 10.038, 16.494], [4.428, 7.208, 9.799], [9.749, 0.4, 6.82], [2.838, 5.842, 6.476], [3.065, 2.571, 9.001], [8.164, 6.472, 10.88], [6.684, 7.074, 11.134], [6.639, 9.308, 8.069], [1.596, 1.596, 6.13], [10.091, 9.061, 14.565], [2.412, 4.269, 6.19], [4.385, 7.4, 12.405], [6.816, 1.398, 10.097], [9.667, 7.594, 5.827], [8.064, 9.692, 5.311], [2.861, 6.922, 9.499], [0.899, 9.18, 9.071], [7.376, 5.182, 8.321], [8.342, 6.028, 9.319], [9.367, 3.568, 13.564], [3.13, 3.268, 10.426], [4.586, 6.546, 22.877], [4.256, 8.295, 24.688], [3.107, 10.046, 24.262], [7.064, 4.796, 24.642], [10.255, 5.075, 17.028], [9.509, 8.298, 24.685], [7.107, 10.049, 22.683], [0.624, 3.033, 19.038], [0.443, 1.296, 23.156], [5.425, 10.008, 19.114], [5.7, 4.795, 23.164], [8.37, 8.423, 20.567], [3.11, 3.045, 24.26], [1.812, 4.801, 24.638], [5.999, 1.356, 21.07], [7.113, 6.54, 22.681], [8.208, 2.443, 16.047], [7.037, 10.208, 20.47], [4.583, 3.046, 22.869], [4.582, 10.048, 22.878], [9.834, 6.549, 22.872], [1.811, 1.296, 24.628], [9.508, 4.801, 24.689], [2.077, 10.0, 20.504], [3.234, 8.316, 20.713], [8.363, 6.546, 24.265], [5.698, 1.298, 23.167], [9.506, 1.292, 24.684], [8.361, 3.047, 24.27], [8.506, 3.165, 18.693], [1.858, 3.05, 22.676], [4.685, 4.817, 19.272], [6.864, 3.467, 17.267], [7.113, 3.046, 22.684], [0.732, 1.3, 21.023], [9.834, 3.05, 22.88], [0.621, 6.495, 19.183], [8.19, 0.453, 16.649], [9.827, 10.046, 22.867], [7.067, 8.296, 24.634], [9.958, 4.772, 19.229], [1.858, 10.043, 22.675], [1.862, 6.545, 22.676], [7.284, 3.059, 20.623], [7.272, 6.592, 20.551], [4.252, 1.3, 24.688], [4.545, 8.115, 19.165], [3.11, 6.545, 24.263], [3.201, 4.481, 20.638], [4.356, 0.807, 18.011], [2.054, 6.429, 20.591], [5.92, 4.845, 21.042], [0.688, 4.748, 21.0], [3.118, 1.22, 19.96], [0.448, 4.8, 23.161], [5.285, 4.825, 17.169], [1.814, 8.298, 24.632], [0.953, 3.125, 15.664], [0.733, 8.235, 21.036], [8.361, 10.045, 24.264], [7.064, 1.3, 24.643], [9.826, 1.362, 19.307], [5.926, 8.308, 20.965], [4.254, 4.792, 24.683], [0.447, 8.299, 23.157], [5.696, 8.297, 23.164], [10.043, 8.427, 17.445], [5.979, 3.243, 19.098], [8.474, 4.852, 20.654], [8.506, 1.419, 20.817], [0.413, 10.04, 19.27], [3.356, 6.397, 19.073], [10.151, 0.88, 17.275], [2.735, 5.076, 16.428], [1.142, 9.972, 17.146], [8.598, 6.524, 18.698], [5.153, 5.262, 14.628], [2.016, 2.889, 20.559], [5.489, 8.206, 14.705], [9.086, 6.731, 16.653], [9.942, 8.166, 19.421], [2.421, 1.215, 16.958], [4.17, 6.052, 15.968], [8.168, 0.12, 18.736], [2.558, 3.021, 16.486], [4.572, 7.39, 17.08], [7.924, 5.074, 16.095], [3.731, 9.694, 13.515], [9.483, 7.547, 14.894], [5.885, 6.532, 19.139], [10.296, 9.211, 12.941], [6.996, 9.328, 16.549], [9.533, 3.83, 15.5], [3.414, 3.224, 18.132], [8.581, 2.963, 11.016], [4.845, 3.604, 13.469], [2.761, 9.516, 18.45], [3.849, 2.904, 15.315]]}, "structure_after_r2SCAN": {"cell_angstrom": [10.5, 10.5, 30.0], "elements": "O Si Si O O Si Si O O Si O O O O O O Si Si O O O O O Si O O O O O Si O O Si Si Si O O O O O Si O Si O O Si O Si O O O O O O Si Si Si O Si O Si O O O O O Si Si Si O O O O O Hf O O O O O Hf O Hf O Hf O O O O Hf O O O O O Hf O Hf Hf O Hf O O Hf Hf O O O O Hf O O Hf O O Hf Hf O Hf Hf O Hf Hf O O O Hf O O O O Hf O Hf O O Hf Hf O O O O O O O O Sn O O Sn O Sn Sn O W O W O O O O O O O Sn O O Sn O O", "tags": "10001001011011011111001100001111101001110010110010011001110010110010011122221221212122121122222112222121121211221221121211111121211221122211111111111111111111111111111111", "positions_angstrom": [[1.103, 9.45, 15.181], [0.858, 0.258, 6.698], [0.683, 7.931, 6.35], [0.767, 7.976, 7.98], [6.796, 3.506, 12.967], [5.648, 7.048, 6.605], [1.409, 3.101, 6.763], [4.764, 5.107, 11.334], [6.904, 7.275, 5.552], [4.921, 0.427, 13.14], [9.112, 10.287, 14.932], [8.52, 2.298, 8.226], [6.097, 1.741, 17.013], [5.966, 0.35, 14.408], [2.857, 6.079, 8.07], [5.637, 10.318, 11.838], [3.128, 4.669, 11.322], [5.733, 9.647, 15.517], [9.189, 7.672, 11.149], [2.147, 8.37, 9.812], [10.346, 3.455, 6.505], [1.143, 9.414, 5.816], [4.411, 1.901, 12.841], [9.526, 9.202, 11.47], [4.306, 6.373, 5.949], [8.108, 4.556, 7.004], [7.948, 8.412, 7.637], [8.141, 2.042, 5.752], [8.217, 10.139, 11.528], [7.729, 2.644, 9.635], [8.459, 5.343, 11.919], [2.302, 5.857, 10.613], [5.111, 6.729, 11.148], [8.178, 8.204, 6.016], [6.818, 10.468, 10.785], [1.36, 10.481, 8.221], [1.685, 6.778, 5.822], [4.107, 1.665, 8.505], [6.512, 9.364, 9.646], [3.188, 7.301, 14.635], [8.206, 0.493, 6.306], [6.148, 6.028, 7.753], [8.278, 3.805, 12.362], [6.993, 0.261, 7.401], [2.981, 4.337, 12.879], [4.11, 8.275, 13.698], [1.627, 2.932, 8.35], [8.802, 3.104, 6.829], [10.368, 9.689, 10.167], [5.395, 8.51, 7.334], [6.852, 3.969, 9.255], [4.472, 10.151, 16.402], [4.423, 7.161, 9.769], [9.749, 0.4, 6.82], [2.838, 5.842, 6.476], [3.008, 2.526, 9.083], [8.174, 6.486, 10.849], [6.667, 6.992, 11.134], [6.639, 9.308, 8.069], [1.596, 1.596, 6.13], [10.15, 9.155, 14.456], [2.412, 4.269, 6.19], [4.361, 7.505, 12.327], [6.815, 1.407, 10.077], [9.667, 7.594, 5.827], [8.064, 9.692, 5.311], [2.844, 6.933, 9.483], [0.899, 9.18, 9.071], [7.376, 5.182, 8.321], [8.353, 6.036, 9.296], [9.432, 3.573, 13.488], [3.015, 3.302, 10.469], [4.612, 6.71, 22.718], [4.282, 8.459, 24.529], [3.133, 10.21, 24.103], [7.09, 4.96, 24.483], [10.293, 5.222, 16.891], [9.535, 8.462, 24.526], [7.133, 10.213, 22.524], [0.669, 3.194, 18.88], [0.469, 1.46, 22.997], [5.436, 10.162, 18.988], [5.726, 4.959, 23.005], [8.392, 8.583, 20.391], [3.136, 3.209, 24.101], [1.838, 4.965, 24.479], [6.027, 1.524, 20.902], [7.139, 6.704, 22.522], [8.258, 2.56, 15.939], [7.054, 10.366, 20.311], [4.609, 3.21, 22.71], [4.608, 10.212, 22.719], [9.86, 6.713, 22.714], [1.837, 1.46, 24.469], [9.534, 4.965, 24.53], [2.107, 10.148, 20.358], [3.259, 8.472, 20.568], [8.389, 6.71, 24.106], [5.724, 1.462, 23.008], [9.532, 1.456, 24.525], [8.387, 3.211, 24.112], [8.556, 3.31, 18.559], [1.884, 3.214, 22.517], [4.715, 4.97, 19.121], [6.891, 3.598, 17.114], [7.139, 3.21, 22.525], [0.757, 1.468, 20.862], [9.86, 3.214, 22.721], [0.64, 6.664, 19.037], [8.222, 0.557, 16.497], [9.854, 10.21, 22.708], [7.093, 8.459, 24.475], [9.981, 4.927, 19.084], [1.884, 10.207, 22.516], [1.888, 6.709, 22.517], [7.32, 3.214, 20.47], [7.293, 6.752, 20.395], [4.278, 1.464, 24.529], [4.567, 8.265, 19.004], [3.136, 6.709, 24.104], [3.222, 4.632, 20.481], [4.393, 0.966, 17.873], [2.077, 6.595, 20.436], [5.94, 5.007, 20.886], [0.718, 4.904, 20.837], [3.14, 1.374, 19.821], [0.475, 4.964, 23.002], [5.318, 4.976, 17.014], [1.84, 8.462, 24.474], [0.999, 3.255, 15.55], [0.749, 8.4, 20.878], [8.387, 10.209, 24.105], [7.09, 1.464, 24.484], [9.85, 1.527, 19.154], [5.954, 8.462, 20.816], [4.28, 4.956, 24.524], [0.473, 8.463, 22.998], [5.722, 8.461, 23.005], [10.063, 8.575, 17.297], [6.032, 3.419, 18.943], [8.503, 5.017, 20.508], [8.54, 1.573, 20.668], [0.438, 10.2, 19.125], [3.384, 6.55, 18.933], [10.18, 1.01, 17.121], [2.768, 5.196, 16.286], [1.18, 10.128, 17.011], [8.619, 6.664, 18.543], [5.174, 5.418, 14.469], [2.045, 3.046, 20.402], [5.488, 8.313, 14.591], [9.098, 6.86, 16.518], [9.969, 8.333, 19.263], [2.458, 1.351, 16.84], [4.2, 6.188, 15.824], [8.192, 0.274, 18.589], [2.611, 3.165, 16.358], [4.611, 7.522, 16.938], [7.958, 5.194, 15.953], [3.718, 9.83, 13.455], [9.562, 7.634, 14.774], [5.913, 6.689, 18.985], [10.363, 9.272, 12.842], [7.027, 9.416, 16.43], [9.584, 3.945, 15.393], [3.468, 3.361, 18.002], [8.605, 2.962, 10.983], [4.866, 3.742, 13.34], [2.765, 9.642, 18.312], [3.93, 3.014, 15.218]]}, "run_times": ["melt and quench of 2 cells with the learned potential PET-MAD, 64 runs (170 atoms): 2,104 to 5,144 s each on 4 vCPUs (AMD EPYC, Intel Xeon).", "r²SCAN relaxation, 128 runs (170 atoms): 124 to 938 s each on 16 vCPUs (AMD EPYC, Intel Xeon).", "HSE06 single point, 3 runs (170 atoms): 432 to 1,078 s each on 16 vCPUs (AMD EPYC, Intel Xeon)."]}